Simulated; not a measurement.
{"series": "Core levels of the products of the adsorption of O2 on α-cristobalite SiO₂(101)", "what_changes": "how the surface is ended", "about": "These values are gathered from the members' own records, and the series may have further members that aren't given here. A pair of members is compared in the methods that have both. The methods disagree on it if two put it in opposite orders, each by more than any stated margin, and it's otherwise too close to tell if one is within that margin. Signs are counted likewise. A percentage is null where the mean size is within the margin. Agreement between methods doesn't show that they're right.", "quantities": [{"quantity": "O 1s binding energy from the clean face's vacuum level, in eV", "methods_and_checks": ["Plane-wave PAW DFT in VASP 6.6.1, as the difference of total energies with and without a core hole, corrected on a surface for the hole's periodic images. Each functional takes the same structure, which r²SCAN+rVV10 in our DFT code relaxed, mostly from a learned potential's proposal. Each element's binding energies are tied to one measured line, so the functionals' agreement on their size shows little, and it's their changes between members that test them. The runs have a frozen core, and on our test molecules r²SCAN's 2p shifts of Al, Si, P and S were on average 6 to 7% larger than all-electron PySCF's, by up to 0.6 eV, and some metals' were off by as large a share or more. A small shift whose initial- and final-state parts nearly cancel can be off by a larger one. A member with unlike atoms of an element gives the sort that its note names. Unless the quantity names an element, that atom can be of another element from one member to the next, as the one that binds comes first. Outside metals each face has its own zero, its vacuum level, so a change of binding energy between faces includes that of their potentials, and spectra wouldn't show it as it stands. Members can differ in their site and coverage, and their own records have the known errors."], "members": [{"member": "α-cristobalite SiO₂(101) with 4.9 Si–CH₃ per nm²", "note": "1s of O in O2, bonded to O, and to Si of the surface; its sort is unchecked against measurements", "r²SCAN": 537.96, "HSE06": 538.01, "PBEsol": 537.98}, {"member": "α-cristobalite SiO₂(101) with 4.9 Si–H per nm²", "note": "1s of O in HO2, bonded to O, and to Si of the surface; its own record has a doubt; its sort is unchecked against measurements. Its energy was slow to settle, probably as electrons drifted into a level that the hole pulls down, so every functional's value may include some or all of that transfer.", "HSE06": 539.06, "PBEsol": 539.01}, {"member": "α-cristobalite SiO₂(101) with 4.9 OCH₃ per nm²", "note": "1s of O in HO2, bonded to O, and to C of the surface; its own record has a doubt; its sort is unchecked against measurements. Its energy was slow to settle, probably as electrons drifted into a level that the hole pulls down, so every functional's value may include some or all of that transfer.", "HSE06": 538.83, "PBEsol": 538.82}, {"member": "α-cristobalite SiO₂(101) with 2.4 OSiMe₃ and 2.4 OH per nm²", "note": "1s of O in O2, bonded to O, and to C of the surface; its own record has a doubt; its sort is unchecked against measurements. Its energy was slow to settle, probably as electrons drifted into a level that the hole pulls down, so every functional's value may include some or all of that transfer.", "HSE06": 539.08, "PBEsol": 539.05}]}, {"quantity": "shift from the substrate's own line, of a surface atom that the species has changed, in eV", "methods_and_checks": ["Plane-wave PAW DFT in VASP 6.6.1, as the difference of total energies with and without a core hole, corrected on a surface for the hole's periodic images. Each functional takes the same structure, which r²SCAN+rVV10 in our DFT code relaxed, mostly from a learned potential's proposal. Each element's binding energies are tied to one measured line, so the functionals' agreement on their size shows little, and it's their changes between members that test them. The runs have a frozen core, and on our test molecules r²SCAN's 2p shifts of Al, Si, P and S were on average 6 to 7% larger than all-electron PySCF's, by up to 0.6 eV, and some metals' were off by as large a share or more. A small shift whose initial- and final-state parts nearly cancel can be off by a larger one. A member with unlike atoms of an element gives the sort that its note names. Unless the quantity names an element, that atom can be of another element from one member to the next, as the one that binds comes first. Outside metals each face has its own zero, its vacuum level, so a change of binding energy between faces includes that of their potentials, and spectra wouldn't show it as it stands. Members can differ in their site and coverage, and their own records have the known errors."], "members": [{"member": "α-cristobalite SiO₂(101) with 4.9 Si–CH₃ per nm²", "note": "2p3/2 of surface Si bonded to 3 O, and to O of the species; its sort is unchecked against measurements", "r²SCAN": 0.15, "HSE06": 0.18, "PBEsol": 0.15}, {"member": "α-cristobalite SiO₂(101) with 4.9 Si–H per nm²", "note": "2p3/2 of surface Si bonded to 3 O, and to O of the species; its sort is unchecked against measurements", "r²SCAN": -0.01, "HSE06": 0.03, "PBEsol": 0.0}, {"member": "α-cristobalite SiO₂(101) with 2.4 OSiMe₃ and 2.4 OH per nm²", "note": "2p3/2 of surface Si bonded to O and 2 C, and to O of the species; its sort is unchecked against measurements", "r²SCAN": -1.2, "HSE06": -1.18, "PBEsol": -1.06}], "agreement": {"margin": 0.1, "all methods": {"on_each_member's_sign": {"agree": 2, "disagree": 0, "too_close_to_tell": 1}, "on_each_pair's_order": {"agree": 3, "disagree": 0}}, "HSE06 against r²SCAN": {"on_each_member's_sign": {"agree": 2, "disagree": 0, "too_close_to_tell": 1}, "on_each_pair's_order": {"agree": 3, "disagree": 0}, "mean_difference": 0.03, "mean_absolute_difference_as_percent_of_the_mean_size": 6.6, "mean_absolute_difference_in_changes_between_members_as_percent_of_their_mean_size": 1.5}, "PBEsol against r²SCAN": {"on_each_member's_sign": {"agree": 2, "disagree": 0, "too_close_to_tell": 1}, "on_each_pair's_order": {"agree": 3, "disagree": 0}, "mean_difference": 0.05, "mean_absolute_difference_as_percent_of_the_mean_size": 11.0, "mean_absolute_difference_in_changes_between_members_as_percent_of_their_mean_size": 10.4}}}]}